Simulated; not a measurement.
{"formula": "MgCoBO4", "space_group": "Pnma", "property": "band gap under pressure", "method": {"name": "r²SCAN+U (U = 2.3 eV on Co), from cells of slightly less and more volume with the shape and atoms relaxed, at 0 K", "program": "dft", "known_error": "In our tests of r²SCAN on nine mostly stiff crystals without moments, the gap's dE/d ln V was on average 1.0 eV from the measured one and its dE/dP 7 meV per GPa, though a soft crystal's error per GPa can be many times that."}, "notes": ["The remaining notes are on the crystal's structure and ground state.", "In a compound of low-spin Fe, Co or Ni without moments, the gap in r²SCAN+U can be too wide as well as too narrow."], "structure": {"cell": {"a": 9.839, "b": 5.68, "c": 4.321}, "sites": [["Mg", "4c", 0.2264, 0.25, 0.4896], ["Co", "4a", 0, 0, 0], ["B", "4c", 0.4141, 0.25, 0.9152], ["O", "4c", 0.0535, 0.25, 0.7422], ["O", "4c", 0.4174, 0.25, 0.2523], ["O", "8d", 0.15, 0.5398, 0.2777]], "relaxed_in": "r²SCAN+U (U = 2.3 eV on Co)", "starting_structure": "a guess, made by putting other elements into another crystal's structure, and relaxing or resizing it with learned potentials"}, "values": {"gap_slope_with_pressure_meV_per_GPa": 16.1, "gap_slope_with_log_volume_eV": -3.0, "least_direct_gap_slope_with_log_volume_eV": -3.13, "hydrostatic_bulk_modulus_GPa": 186}, "ground_state": {"method": "r²SCAN+U", "program": "dft", "energy_above_hull_meV_per_atom": 0, "band_gap_eV": 2.99, "magnetic_order": "none"}, "notes_on_the_results": {"notes": ["With 2% less and more volume (steps of 0.02 in ln V), and the shape and atoms relaxed, the pressure changes by +3.89 and −3.56 GPa, which is a bulk modulus of 186 GPa. Each 1% of volume changes a by 0.48%, b by 0.29% and c by 0.23%.", "The r²SCAN+U gap changes by +60 meV when squeezed and by −60 meV when stretched, so dE/d ln V is −3.00 eV and dE/dP is 16.1 meV per GPa.", "The least direct gap changes by +63 meV when squeezed and by −62 meV when stretched, so its dE/d ln V is −3.13 eV and its dE/dP is 16.8 meV per GPa."]}, "run_times": {"this_property": ["r²SCAN+U relaxation in a fixed cell, 6 runs (28 atoms, 168 k-points): from 11 s (2 steps) to 61 s (4 steps) on 16 vCPUs, summing to 3.5 min.", "r²SCAN+U single point with band energies, 3 runs (28 atoms, 168 k-points, bands at 84 k-points): 22 to 27 s each on 16 vCPUs (Intel Xeon), summing to 72 s.", "Together these used 75 vCPU-minutes."]}}